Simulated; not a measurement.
{"formula": "Ba2AgTaO6", "space_group": "Fm-3m", "property": "altermagnetism and spin splitting", "method": {"name": "r²SCAN", "program": "dft", "known_error": "Its classing of a given order agreed with a second analysis for all 137 antiferromagnets in our tests, so it is as sure as the calculated order and structure."}, "notes": ["In the calculated order, spins are opposed in half of the Ag–Ag pairs at 5.86 Å and in all at 8.29 Å. The real crystal's pattern can be another.", "The values leave out spin–orbit coupling.", "The remaining notes are on the crystal's structure and ground state.", "r²SCAN can choose the wrong magnetic order, or give one to a crystal that really has none."], "caution": "The crystal's structure or ground state is in some doubt; see the notes after the results.", "values": {"is_altermagnet": false, "largest_spin_moment_within_a_sphere_μB": 0.64}, "structure": {"cell": {"a": 8.287}, "sites": [["Ag", "4a", 0, 0, 0], ["Ba", "8c", 0.25, 0.25, 0.25], ["Ta", "4b", 0.5, 0.5, 0.5], ["O", "24e", 0.2615, 0, 0]], "relaxed_in": "r²SCAN", "starting_structure": "a calculated one from the Alexandria database"}, "ground_state": {"method": "r²SCAN", "program": "dft", "energy_above_hull_meV_per_atom": 59, "magnetic_order": "antiferromagnetic"}, "notes_on_the_results": {"notes": ["It isn't an altermagnet, since a translation takes one spin's atoms to the other's, which makes the two spins' bands the same at every k-point. None of the orders that were searched is one.", "The remaining notes are on the crystal's structure and ground state.", "Without a U, the gap in r²SCAN of a compound with moments on an open d shell can be several times too narrow."]}}